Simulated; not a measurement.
{"formula": "Na2Cu2PuTe4", "space_group": "C2/m", "property": "band gap", "method": {"name": "HSE06, without phonons or spin–orbit coupling", "program": "dft", "known_error": "In our tests HSE06 left no gap in two magnets that are measured to have one of about 1 eV or more."}, "notes": ["The calculation keeps the crystal's symmetry, so it could miss a gap that needs orbitals or charges to order, or atoms to pair.", "The remaining notes are on the crystal's structure and ground state.", "A partly filled 5f shell has several states in r²SCAN, and a calculation can end in one that is up to 0.1 eV per atom above the lowest, with another gap and another ranking of the magnetic orders. In our tests, r²SCAN's volumes for metals with moments on plutonium ran from 6% too small to 10% too large.", "The ground state's moments on plutonium are the spins alone, without the orbital moments that spin–orbit coupling brings. The real moments on plutonium, and their order, may be quite different, and in many such metals they vanish.", "DFT can miss strong correlation in the 5f bands of plutonium, so the real states at the Fermi level may be quite different.", "r²SCAN+rVV10 can give a metal moments that are too large, or that the real one lacks, and can choose the wrong order."], "values": {"band_gap_eV": 0.0}, "structure": {"cell": {"a": 15.51, "b": 4.183, "c": 8.055, "beta": 112.73}, "sites": [["Na", "4i", 0.1278, 0, 0.5555], ["Cu", "4i", 0.307, 0, -0.0026], ["Pu", "2a", 0, 0, 0], ["Te", "4i", 0.2137, 0, 0.2132], ["Te", "4i", 0.4792, 0, 0.2551]], "relaxed_in": "r²SCAN+rVV10", "starting_structure": "a calculated one from the Alexandria database"}, "ground_state": {"method": "r²SCAN+rVV10", "program": "dft", "energy_above_hull_meV_per_atom": 17, "band_gap_eV": 0.0, "band_gap_with_spin_orbit_eV": 0.0, "magnetic_order": "antiferromagnetic"}, "run_times": {"this_property": ["HSE06 single point with band energies (18 atoms, 40 k-points, bands at 8 k-points, spin-polarised): 50 min on 32 vCPUs (Intel Xeon).", "PBEsol+U single point, with its SCF unconverged (18 atoms, 12 k-points, spin-polarised): 3.7 min on 4 vCPUs (Intel Xeon).", "PBEsol+U single point, 3 runs (18 atoms, 12 k-points, spin-polarised): 67 s to 7.0 min each on 4 vCPUs (Intel Xeon), summing to 9.7 min.", "PBEsol+U search for the lowest filling of the orbitals (18 atoms, 12 k-points, spin-polarised, light settings): 20 min on 4 vCPUs (Intel Xeon).", "HSE06 single point with band energies, with its SCF unconverged, 6 runs (18 atoms, 40 k-points, bands at 8 k-points, spin-polarised): 3.2 to 12 min each on 32 vCPUs, summing to 39 min.", "Together these used 50 vCPU-hours."]}}